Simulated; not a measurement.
{"formula": "SnP4O11", "space_group": "Cmce", "property": "spin–orbit splittings at the band edges", "method": {"name": "r²SCAN with spin–orbit coupling", "program": "dft", "known_error": "In our tests on 11 semiconductors with no atom heavier than tellurium, r²SCAN's split-off energies were typically 5% under the measured ones (in Carrier and Wei, arXiv:cond-mat/0403409), while its gaps are usually too narrow, and its spin splittings have had only one test against measurement (Sakano et al., arXiv:1205.3005)."}, "notes": ["The bands, and so the gap, were made self-consistent with spin–orbit coupling, with no atom moved.", "The crystal has an inversion, which with time reversal keeps every level twofold, so no band's spins are split.", "Coordinates of k are in the reciprocal axes of the conventional cell.", "The remaining notes are on the crystal's structure and ground state.", "The gap in r²SCAN is typically 20 to 30% too narrow, by our tests."], "structure": {"cell": {"a": 13.176, "b": 12.466, "c": 12.106}, "sites": [["Sn", "8f", 0, 0.2175, 0.0155], ["P", "8d", 0.2041, 0, 0], ["P", "8f", 0, 0.0601, 0.2708], ["P", "16g", 0.1642, 0.0837, 0.6718], ["O", "8e", 0.25, 0.3689, 0.25], ["O", "8f", 0, 0.0887, 0.3881], ["O", "8f", 0, 0.139, 0.1794], ["O", "16g", 0.095, 0.0215, 0.7555], ["O", "16g", 0.1159, 0.1703, 0.6101], ["O", "16g", 0.1524, 0.1046, 0.9951], ["O", "16g", 0.2157, 0.0074, 0.3967]], "relaxed_in": "r²SCAN", "starting_structure": "a calculated one from the Materials Project"}, "values": {"r²SCAN_gap_without_the_coupling_eV": 5.03, "r²SCAN_gap_with_the_coupling_eV": 5.0, "valence_top_at": "zone-boundary point k = (1, 0, 0)", "conduction_bottom_at": "zone-boundary point k = (1, 0, 0)", "valence_spin_splitting_meV": 0, "valence_spin_splitting_coefficient_α_eV_Å": 0, "conduction_spin_splitting_meV": 0, "conduction_spin_splitting_coefficient_α_eV_Å": 0}, "ground_state": {"method": "r²SCAN", "program": "dft", "energy_above_hull_meV_per_atom": 25, "magnetic_order": "none"}, "notes_on_the_results": {"notes": ["Without the coupling, neither edge is a threefold level that lies clear of the other bands, so no split-off energy is given.", "The remaining notes are on the crystal's structure and ground state.", "The crystal's relaxation began in space group P2_1/c with 64 atoms in the primitive cell, and ended within 0.03 Å of the higher symmetry of space group Cmce."]}, "run_times": {"this_property": ["r²SCAN+SOC single point with band energies (64 atoms, 12 k-points, with a search for the band edges over many further k-points): 89 s on 16 vCPUs (AMD EPYC)."]}}